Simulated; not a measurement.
{"material": "amorphous Ho₀.₅Sr₀.₅O₁.₀₇N₀.₁₂ on GaN", "family": "amorphous insulators on GaN and silicon carbide", "design": {"channel": "GaN", "host": "Sr", "guest": "Ho", "share": 0.5, "nitrogen": 0.1}, "what": "one periodic stack of amorphous Ho₀.₅Sr₀.₅O₁.₀₇N₀.₁₂ and GaN(0001), with two interfaces", "formula": "Ga120Ho24Sr24H18N126O60", "method": "Quenched from the melt with the learned potential PET-MAD, and partly relaxed in r²SCAN (our DFT code) with the channel's inner planes held. The barriers use this stack's line-up, HSE06 edges for the channel, and dielectric-dependent PBE0 edges for the vibrating glass. The channel is two mirrored halves, whose backs are capped with hydrogen and face each other across a gap.", "check_against_measurements": {"summary": "Barriers for holes were compared with 18 photoemission values from three groups, mostly of simple oxides on GaN. A change of insulator within one group's values was 0.63 eV off, against 1.03 eV for predicting no change, but among the metal oxides alone it was hardly better than predicting no change. Barriers for electrons failed the same check (1.6 eV off, no better than no change), and oxynitrides, the interface's own dipole and the other properties are unchecked.", "properties": {"barrier for holes": {"bar": "missed, with an error in a change of 0.63 eV, where 0.5 was allowed and predicting no change gives 1.03", "least_change_taken_as_resolved": "0.65 eV"}}, "failed": {"barrier for electrons": "an error in a change of 1.63 eV, against a bar of 0.50 and 1.60 for predicting no change"}}, "known_limit": "Against 12 measured cases on GaN and SiC, ten of this method's conduction edges were within about 0.8 eV, as often high as low. MgO's was about 3 eV too low, and that of an oxide of Al and Ti 1.5 eV too high. So a change in the barrier for electrons between insulators was no better than predicting none. Where our DFT code holds a lanthanide's 4f shell in the core, it uses pslibrary's PAW files with an added f projector. That projector was set by agreement with VASP, so a repeat in VASP isn't wholly independent.", "caveats": ["The learned potential treated Ho as Y. DFT has Ho with its 4f shell in the core, so the edges leave out any 4f levels.", "By our own rule, a cell is partly crystallised if its cations' strongest Bragg peak is over half a perfect crystal's. Glassy ones have 0.15 to 0.4 of it, and some lie between.", "The hybrid's gaps of these glasses can miss those of real films by about 2 eV either way. Silica's is 9.9 eV against a measured 8.9 (Afanas'ev and Stesmans, 2000), and MgO's barriers on GaN are 2.3 eV for holes and 0.1 for electrons, against a measured 1.2 and 2.8 (Supardan and colleagues, 2019)."], "quench_ps": 13.8, "partly_crystallised": false, "strongest_bragg_peak_of_the_cations": 0.328, "barriers_ev": {"electrons": 1.339, "holes": -0.815}, "r2scan_gap_at_one_k_point_ev": 0.513, "largest_force_left_ev_angstrom": 0.512, "structure_from_learned_potential": {"lattice_angstrom": [[9.567, 5.524, 0.0], [-9.567, 5.524, 0.0], [0.0, 0.0, 51.489]], "sites_fractional": [["Ga", 0.0009, 0.5108, 0.5469], ["Ga", 0.1674, 0.8364, 0.5388], ["Ga", 0.002, 0.0028, 0.546], ["Ga", 0.1564, 0.3309, 0.5465], ["Ga", 0.3375, 0.6672, 0.5478], ["Ga", 0.3371, 0.1815, 0.5474], ["Ga", 0.4996, 0.4982, 0.5355], ["Ga", 0.6654, 0.8426, 0.5487], ["Ga", 0.5015, 0.0043, 0.5469], ["Ga", 0.6764, 0.3367, 0.5459], ["Ga", 0.8249, 0.6647, 0.5473], ["Ga", 0.836, 0.1707, 0.5356], ["N", 0.1731, 0.6707, 0.5328], ["N", 0.3341, 0.0086, 0.5338], ["N", 0.1661, 0.1704, 0.5326], ["N", 0.3281, 0.4964, 0.5329], ["N", 0.4981, 0.8359, 0.5337], ["N", 0.5096, 0.3351, 0.5312], ["N", 0.6641, 0.6744, 0.5328], ["N", 0.8344, 0.0008, 0.5323], ["N", 0.6658, 0.1671, 0.5314], ["N", 0.835, 0.5061, 0.5326], ["N", 0.9955, 0.8309, 0.5333], ["N", 0.9996, 0.344, 0.5315], ["Ga", 0.1676, 0.6656, 0.4944], ["Ga", 0.3353, 0.0029, 0.4947], ["Ga", 0.1669, 0.1673, 0.4951], ["Ga", 0.3299, 0.4997, 0.4941], ["Ga", 0.4999, 0.8335, 0.4958], ["Ga", 0.5011, 0.3307, 0.4934], ["Ga", 0.6695, 0.6707, 0.4942], ["Ga", 0.8332, 0.9972, 0.4939], ["Ga", 0.664, 0.1666, 0.4935], ["Ga", 0.8336, 0.5007, 0.4951], ["Ga", 0.9978, 0.8327, 0.4944], ["Ga", 0.0026, 0.3373, 0.4935], ["N", 0.0, 0.5, 0.4821], ["N", 0.1667, 0.8333, 0.4821], ["N", 0.0, 0.0, 0.4821], ["N", 0.1667, 0.3333, 0.4821], ["N", 0.3333, 0.6667, 0.4821], ["N", 0.3333, 0.1667, 0.4821], ["N", 0.5, 0.5, 0.4821], ["N", 0.6667, 0.8333, 0.4821], ["N", 0.5, 0.0, 0.4821], ["N", 0.6667, 0.3333, 0.4821], ["N", 0.8333, 0.6667, 0.4821], ["N", 0.8333, 0.1667, 0.4821], ["Ga", 0.0, 0.5, 0.444], ["Ga", 0.1667, 0.8333, 0.444], ["Ga", 0.0, 0.0, 0.444], ["Ga", 0.1667, 0.3333, 0.444], ["Ga", 0.3333, 0.6667, 0.444], ["Ga", 0.3333, 0.1667, 0.444], ["Ga", 0.5, 0.5, 0.444], ["Ga", 0.6667, 0.8333, 0.444], ["Ga", 0.5, 0.0, 0.444], ["Ga", 0.6667, 0.3333, 0.444], ["Ga", 0.8333, 0.6667, 0.444], ["Ga", 0.8333, 0.1667, 0.444], ["N", 0.1667, 0.6667, 0.4316], ["N", 0.3333, 1.0, 0.4316], ["N", 0.1667, 0.1667, 0.4316], ["N", 0.3333, 0.5, 0.4316], ["N", 0.5, 0.8333, 0.4316], ["N", 0.5, 0.3333, 0.4316], ["N", 0.6667, 0.6667, 0.4316], ["N", 0.8333, 1.0, 0.4316], ["N", 0.6667, 0.1667, 0.4316], ["N", 0.8333, 0.5, 0.4316], ["N", 0.0, 0.8333, 0.4316], ["N", 1.0, 0.3333, 0.4316], ["Ga", 0.1667, 0.6667, 0.3936], ["Ga", 0.3333, 1.0, 0.3936], ["Ga", 0.1667, 0.1667, 0.3936], ["Ga", 0.3333, 0.5, 0.3936], ["Ga", 0.5, 0.8333, 0.3936], ["Ga", 0.5, 0.3333, 0.3936], ["Ga", 0.6667, 0.6667, 0.3936], ["Ga", 0.8333, 1.0, 0.3936], ["Ga", 0.6667, 0.1667, 0.3936], ["Ga", 0.8333, 0.5, 0.3936], ["Ga", 0.0, 0.8333, 0.3936], ["Ga", 1.0, 0.3333, 0.3936], ["N", 0.0, 0.5, 0.3812], ["N", 0.1667, 0.8333, 0.3812], ["N", 0.0, 0.0, 0.3812], ["N", 0.1667, 0.3333, 0.3812], ["N", 0.3333, 0.6667, 0.3812], ["N", 0.3333, 0.1667, 0.3812], ["N", 0.5, 0.5, 0.3812], ["N", 0.6667, 0.8333, 0.3812], ["N", 0.5, 0.0, 0.3812], ["N", 0.6667, 0.3333, 0.3812], ["N", 0.8333, 0.6667, 0.3812], ["N", 0.8333, 0.1667, 0.3812], ["Ga", 0.0, 0.5, 0.3432], ["Ga", 0.1667, 0.8333, 0.3432], ["Ga", 0.0, 0.0, 0.3432], ["Ga", 0.1667, 0.3333, 0.3432], ["Ga", 0.3333, 0.6667, 0.3432], ["Ga", 0.3333, 0.1667, 0.3432], ["Ga", 0.5, 0.5, 0.3432], ["Ga", 0.6667, 0.8333, 0.3432], ["Ga", 0.5, 0.0, 0.3432], ["Ga", 0.6667, 0.3333, 0.3432], ["Ga", 0.8333, 0.6667, 0.3432], ["Ga", 0.8333, 0.1667, 0.3432], ["N", 0.1667, 0.6667, 0.3307], ["N", 0.3333, 1.0, 0.3307], ["N", 0.1667, 0.1667, 0.3307], ["N", 0.3333, 0.5, 0.3307], ["N", 0.5, 0.8333, 0.3307], ["N", 0.5, 0.3333, 0.3307], ["N", 0.6667, 0.6667, 0.3307], ["N", 0.8333, 1.0, 0.3307], ["N", 0.6667, 0.1667, 0.3307], ["N", 0.8333, 0.5, 0.3307], ["N", 0.0, 0.8333, 0.3307], ["N", 1.0, 0.3333, 0.3307], ["H", 0.3333, 1.0, 0.3109], ["H", 0.1667, 0.1667, 0.3109], ["H", 0.3333, 0.5, 0.3109], ["H", 0.5, 0.8333, 0.3109], ["H", 0.6667, 0.6667, 0.3109], ["H", 0.6667, 0.1667, 0.3109], ["H", 0.8333, 0.5, 0.3109], ["H", 0.0, 0.8333, 0.3109], ["H", 1.0, 0.3333, 0.3109], ["Ga", 0.0029, 0.5019, 0.9982], ["Ga", 0.1892, 0.8326, 0.0007], ["Ga", 0.0063, 0.0074, 0.0002], ["Ga", 0.1773, 0.3395, 0.9984], ["Ga", 0.3374, 0.6869, 0.0], ["Ga", 0.331, 0.1613, 0.9972], ["Ga", 0.4987, 0.5005, 0.0094], ["Ga", 0.6668, 0.829, 0.0008], ["Ga", 0.484, 0.9799, 0.999], ["Ga", 0.666, 0.337, 0.9957], ["Ga", 0.8422, 0.6694, 0.9965], ["Ga", 0.8332, 0.1638, 0.0056], ["N", 0.163, 0.6601, 0.0145], ["N", 0.3381, 0.0068, 0.0139], ["N", 0.1729, 0.1723, 0.0124], ["N", 0.3359, 0.5129, 0.0126], ["N", 0.5098, 0.8352, 0.0149], ["N", 0.4975, 0.3302, 0.0116], ["N", 0.6739, 0.6648, 0.0126], ["N", 0.8337, 0.9967, 0.0134], ["N", 0.6608, 0.162, 0.0087], ["N", 0.833, 0.4991, 0.0107], ["N", 0.0114, 0.8366, 0.0096], ["N", 0.0032, 0.3323, 0.0111], ["Ga", 0.1658, 0.6658, 0.0512], ["Ga", 0.3335, 0.0009, 0.0509], ["Ga", 0.1683, 0.1676, 0.05], ["Ga", 0.3307, 0.502, 0.0511], ["Ga", 0.5009, 0.8335, 0.0514], ["Ga", 0.4993, 0.329, 0.0505], ["Ga", 0.6707, 0.6691, 0.0512], ["Ga", 0.8334, 0.9984, 0.0513], ["Ga", 0.6635, 0.1657, 0.0497], ["Ga", 0.8335, 0.5003, 0.049], ["Ga", 0.002, 0.8333, 0.0492], ["Ga", 0.0024, 0.3356, 0.0502], ["N", 0.0, 0.5, 0.0629], ["N", 0.1667, 0.8333, 0.0629], ["N", 0.0, 0.0, 0.0629], ["N", 0.1667, 0.3333, 0.0629], ["N", 0.3333, 0.6667, 0.0629], ["N", 0.3333, 0.1667, 0.0629], ["N", 0.5, 0.5, 0.0629], ["N", 0.6667, 0.8333, 0.0629], ["N", 0.5, 0.0, 0.0629], ["N", 0.6667, 0.3333, 0.0629], ["N", 0.8333, 0.6667, 0.0629], ["N", 0.8333, 0.1667, 0.0629], ["Ga", 0.0, 0.5, 0.1009], ["Ga", 0.1667, 0.8333, 0.1009], ["Ga", 0.0, 0.0, 0.1009], ["Ga", 0.1667, 0.3333, 0.1009], ["Ga", 0.3333, 0.6667, 0.1009], ["Ga", 0.3333, 0.1667, 0.1009], ["Ga", 0.5, 0.5, 0.1009], ["Ga", 0.6667, 0.8333, 0.1009], ["Ga", 0.5, 0.0, 0.1009], ["Ga", 0.6667, 0.3333, 0.1009], ["Ga", 0.8333, 0.6667, 0.1009], ["Ga", 0.8333, 0.1667, 0.1009], ["N", 0.1667, 0.6667, 0.1133], ["N", 0.3333, 1.0, 0.1133], ["N", 0.1667, 0.1667, 0.1133], ["N", 0.3333, 0.5, 0.1133], ["N", 0.5, 0.8333, 0.1133], ["N", 0.5, 0.3333, 0.1133], ["N", 0.6667, 0.6667, 0.1133], ["N", 0.8333, 1.0, 0.1133], ["N", 0.6667, 0.1667, 0.1133], ["N", 0.8333, 0.5, 0.1133], ["N", 0.0, 0.8333, 0.1133], ["N", 1.0, 0.3333, 0.1133], ["Ga", 0.1667, 0.6667, 0.1513], ["Ga", 0.3333, 1.0, 0.1513], ["Ga", 0.1667, 0.1667, 0.1513], ["Ga", 0.3333, 0.5, 0.1513], ["Ga", 0.5, 0.8333, 0.1513], ["Ga", 0.5, 0.3333, 0.1513], ["Ga", 0.6667, 0.6667, 0.1513], ["Ga", 0.8333, 1.0, 0.1513], ["Ga", 0.6667, 0.1667, 0.1513], ["Ga", 0.8333, 0.5, 0.1513], ["Ga", 0.0, 0.8333, 0.1513], ["Ga", 1.0, 0.3333, 0.1513], ["N", 0.0, 0.5, 0.1638], ["N", 0.1667, 0.8333, 0.1638], ["N", 0.0, 0.0, 0.1638], ["N", 0.1667, 0.3333, 0.1638], ["N", 0.3333, 0.6667, 0.1638], ["N", 0.3333, 0.1667, 0.1638], ["N", 0.5, 0.5, 0.1638], ["N", 0.6667, 0.8333, 0.1638], ["N", 0.5, 0.0, 0.1638], ["N", 0.6667, 0.3333, 0.1638], ["N", 0.8333, 0.6667, 0.1638], ["N", 0.8333, 0.1667, 0.1638], ["Ga", 0.0, 0.5, 0.2018], ["Ga", 0.1667, 0.8333, 0.2018], ["Ga", 0.0, 0.0, 0.2018], ["Ga", 0.1667, 0.3333, 0.2018], ["Ga", 0.3333, 0.6667, 0.2018], ["Ga", 0.3333, 0.1667, 0.2018], ["Ga", 0.5, 0.5, 0.2018], ["Ga", 0.6667, 0.8333, 0.2018], ["Ga", 0.5, 0.0, 0.2018], ["Ga", 0.6667, 0.3333, 0.2018], ["Ga", 0.8333, 0.6667, 0.2018], ["Ga", 0.8333, 0.1667, 0.2018], ["N", 0.1667, 0.6667, 0.2142], ["N", 0.3333, 1.0, 0.2142], ["N", 0.1667, 0.1667, 0.2142], ["N", 0.3333, 0.5, 0.2142], ["N", 0.5, 0.8333, 0.2142], ["N", 0.5, 0.3333, 0.2142], ["N", 0.6667, 0.6667, 0.2142], ["N", 0.8333, 1.0, 0.2142], ["N", 0.6667, 0.1667, 0.2142], ["N", 0.8333, 0.5, 0.2142], ["N", 0.0, 0.8333, 0.2142], ["N", 1.0, 0.3333, 0.2142], ["H", 0.3333, 1.0, 0.234], ["H", 0.1667, 0.1667, 0.234], ["H", 0.3333, 0.5, 0.234], ["H", 0.5, 0.8333, 0.234], ["H", 0.6667, 0.6667, 0.234], ["H", 0.6667, 0.1667, 0.234], ["H", 0.8333, 0.5, 0.234], ["H", 0.0, 0.8333, 0.234], ["H", 1.0, 0.3333, 0.234], ["Sr", 0.7286, 0.1136, 0.833], ["Ho", 0.1753, 0.1867, 0.9394], ["Sr", 0.817, 0.5577, 0.8049], ["O", 0.2762, 0.4938, 0.6817], ["Sr", 0.4409, 0.4897, 0.8878], ["O", 0.1212, 0.6639, 0.9059], ["Sr", 0.5022, 0.509, 0.6596], ["Ho", 0.2301, 0.6714, 0.6759], ["O", 0.0086, 0.0023, 0.5808], ["O", 0.6068, 0.4183, 0.6237], ["O", 0.8995, 0.5364, 0.8465], ["O", 0.3679, 0.2088, 0.6796], ["Ho", 0.4425, 0.0859, 0.7692], ["O", 0.4202, 0.9535, 0.9163], ["Sr", 0.262, 0.6997, 0.7776], ["N", 0.6698, 0.0979, 0.6425], ["O", 0.3195, 0.5973, 0.8661], ["Ho", 0.1451, 0.8536, 0.8209], ["Sr", 0.4317, 0.2328, 0.8287], ["O", 0.017, 0.5511, 0.5813], ["O", 0.607, 0.2176, 0.8499], ["O", 0.8931, 0.1385, 0.6835], ["Ho", 0.2514, 0.4497, 0.7221], ["Sr", 0.8615, 0.5118, 0.9323], ["O", 0.658, 0.8681, 0.7126], ["O", 0.0342, 0.3676, 0.7368], ["Sr", 0.1872, 0.511, 0.9344], ["Ho", 0.1527, 0.8751, 0.6351], ["O", 0.3709, 0.0314, 0.6296], ["O", 0.2829, 0.7597, 0.8252], ["O", 0.1481, 0.834, 0.6757], ["Ho", 0.8576, 0.16, 0.8993], ["Sr", 0.4738, 0.8513, 0.6131], ["O", 0.2714, 0.3924, 0.6253], ["O", 0.4508, 0.8826, 0.6799], ["N", 0.5099, 0.9204, 0.767], ["Sr", 0.3095, 0.8338, 0.8765], ["O", 0.6503, 0.3575, 0.9612], ["O", 0.9298, 0.811, 0.8152], ["O", 0.3435, 0.6367, 0.5826], ["O", 0.624, 0.7632, 0.6429], ["Ho", 0.854, 0.8849, 0.9412], ["O", 0.8695, 0.0122, 0.7617], ["O", 0.6862, 0.5685, 0.6918], ["O", 0.6986, 0.6894, 0.7678], ["O", 0.6554, 0.4971, 0.9073], ["O", 0.2664, 0.6745, 0.7254], ["Ho", 0.4181, 0.6708, 0.8299], ["Ho", 0.5082, 0.2052, 0.6041], ["O", 0.0818, 0.0343, 0.6347], ["Ho", 0.8323, 0.5116, 0.6081], ["N", 0.8905, 0.0903, 0.8616], ["Ho", 0.1693, 0.1879, 0.6022], ["Ho", 0.6725, 0.8738, 0.7797], ["Sr", 0.493, 0.5193, 0.597], ["O", 0.2325, 0.9979, 0.8521], ["O", 0.7779, 0.6398, 0.5816], ["Sr", 0.7927, 0.1647, 0.5996], ["Sr", 0.1589, 0.2336, 0.6671], ["O", 0.1479, 0.2068, 0.7172], ["Ho", 0.842, 0.2924, 0.6664], ["Ho", 0.151, 0.5024, 0.6085], ["O", 0.3125, 0.1223, 0.9622], ["Ho", 0.7002, 0.7038, 0.7235], ["O", 0.924, 0.6989, 0.6357], ["Ho", 0.6769, 0.9358, 0.6693], ["Ho", 0.7112, 0.4207, 0.8693], ["O", 0.3329, 0.2554, 0.9078], ["Ho", 0.4655, 0.8803, 0.7238], ["Sr", 0.8059, 0.8416, 0.849], ["O", 0.4073, 0.052, 0.7275], ["O", 0.0735, 0.2765, 0.912], ["Sr", 0.994, 0.5573, 0.7341], ["O", 0.7115, 0.3239, 0.5805], ["N", 0.3679, 0.2525, 0.581], ["O", 0.6337, 0.8565, 0.8228], ["O", 0.6471, 0.8039, 0.9659], ["O", 0.5197, 0.0342, 0.5814], ["O", 0.9896, 0.5316, 0.6849], ["Ho", 0.5171, 0.8456, 0.9369], ["O", 0.5604, 0.479, 0.8466], ["O", 0.9314, 0.7793, 0.7192], ["Sr", 0.5339, 0.3231, 0.7145], ["O", 0.0283, 0.5264, 0.9638], ["O", 0.4418, 0.6361, 0.9254], ["O", 0.4703, 0.5031, 0.7333], ["O", 0.2385, 0.3693, 0.9649], ["Sr", 0.835, 0.8406, 0.6117], ["Sr", 0.0569, 0.4906, 0.8715], ["N", 0.5455, 0.3158, 0.7807], ["O", 0.8351, 0.6908, 0.9608], ["Sr", 0.1899, 0.8598, 0.9365], ["O", 0.0241, 0.6628, 0.7767], ["O", 0.8212, 0.3395, 0.8966], ["O", 0.9885, 0.048, 0.9665], ["O", 0.2272, 0.6971, 0.6338], ["O", 0.6665, 0.2508, 0.6898], ["O", 0.3754, 0.5655, 0.7929], ["Sr", 0.1904, 0.0099, 0.7082], ["Ho", 0.9374, 0.1513, 0.727], ["O", 0.0915, 0.3108, 0.5803], ["Sr", 0.9862, 0.8689, 0.7688], ["Sr", 0.5703, 0.5407, 0.9481], ["Ho", 0.4845, 0.0937, 0.6673], ["O", 0.241, 0.9887, 0.7879], ["O", 0.7305, 0.9616, 0.9205], ["Sr", 0.503, 0.2034, 0.9258], ["Sr", 0.1305, 0.1061, 0.879], ["Ho", 0.5032, 0.4907, 0.7743], ["N", 0.3442, 0.8289, 0.9742], ["Ho", 0.9103, 0.6705, 0.6787], ["O", 0.9304, 0.3829, 0.6268], ["O", 0.6738, 0.8702, 0.5833], ["O", 0.0483, 0.9656, 0.9184]]}, "structure_after_r2scan": {"lattice_angstrom": [[9.567, 5.524, 0.0], [-9.567, 5.524, 0.0], [0.0, 0.0, 51.489]], "sites_fractional": [["Ga", 0.996, 0.5061, 0.5473], ["Ga", 0.1639, 0.8332, 0.5393], ["Ga", 0.9977, 0.9973, 0.5461], ["Ga", 0.1523, 0.3252, 0.5468], ["Ga", 0.332, 0.6614, 0.5485], ["Ga", 0.3317, 0.176, 0.5478], ["Ga", 0.4982, 0.4968, 0.5366], ["Ga", 0.6621, 0.8403, 0.5487], ["Ga", 0.4961, 0.9987, 0.5471], ["Ga", 0.6704, 0.3313, 0.5466], ["Ga", 0.8207, 0.6592, 0.5478], ["Ga", 0.8348, 0.1689, 0.5371], ["N", 0.1685, 0.6668, 0.5333], ["N", 0.3306, 0.0046, 0.5335], ["N", 0.1618, 0.1656, 0.5325], ["N", 0.3255, 0.4923, 0.5332], ["N", 0.4931, 0.8306, 0.5339], ["N", 0.5051, 0.3321, 0.5317], ["N", 0.6622, 0.6725, 0.5328], ["N", 0.8319, 0.9988, 0.5323], ["N", 0.663, 0.1628, 0.5319], ["N", 0.8298, 0.5005, 0.5328], ["N", 0.9916, 0.8256, 0.5332], ["N", 0.9977, 0.3416, 0.5316], ["Ga", 0.1672, 0.6651, 0.4949], ["Ga", 0.3347, 0.0024, 0.4949], ["Ga", 0.1664, 0.1668, 0.4953], ["Ga", 0.3296, 0.4992, 0.4945], ["Ga", 0.4991, 0.8328, 0.496], ["Ga", 0.5009, 0.3306, 0.494], ["Ga", 0.6691, 0.6704, 0.4946], ["Ga", 0.833, 0.9976, 0.4943], ["Ga", 0.6641, 0.1662, 0.4941], ["Ga", 0.833, 0.5002, 0.4954], ["Ga", 0.9973, 0.8321, 0.4947], ["Ga", 0.0019, 0.3367, 0.4939], ["N", 0.0, 0.5, 0.4821], ["N", 0.1667, 0.8333, 0.4821], ["N", 0.0, 0.0, 0.4821], ["N", 0.1667, 0.3333, 0.4821], ["N", 0.3333, 0.6667, 0.4821], ["N", 0.3333, 0.1667, 0.4821], ["N", 0.5, 0.5, 0.4821], ["N", 0.6667, 0.8333, 0.4821], ["N", 0.5, 0.0, 0.4821], ["N", 0.6667, 0.3333, 0.4821], ["N", 0.8333, 0.6667, 0.4821], ["N", 0.8333, 0.1667, 0.4821], ["Ga", 0.0, 0.5, 0.444], ["Ga", 0.1667, 0.8333, 0.444], ["Ga", 0.0, 0.0, 0.444], ["Ga", 0.1667, 0.3333, 0.444], ["Ga", 0.3333, 0.6667, 0.444], ["Ga", 0.3333, 0.1667, 0.444], ["Ga", 0.5, 0.5, 0.444], ["Ga", 0.6667, 0.8333, 0.444], ["Ga", 0.5, 0.0, 0.444], ["Ga", 0.6667, 0.3333, 0.444], ["Ga", 0.8333, 0.6667, 0.444], ["Ga", 0.8333, 0.1667, 0.444], ["N", 0.1667, 0.6667, 0.4316], ["N", 0.3333, 1.0, 0.4316], ["N", 0.1667, 0.1667, 0.4316], ["N", 0.3333, 0.5, 0.4316], ["N", 0.5, 0.8333, 0.4316], ["N", 0.5, 0.3333, 0.4316], ["N", 0.6667, 0.6667, 0.4316], ["N", 0.8333, 1.0, 0.4316], ["N", 0.6667, 0.1667, 0.4316], ["N", 0.8333, 0.5, 0.4316], ["N", 0.0, 0.8333, 0.4316], ["N", 1.0, 0.3333, 0.4316], ["Ga", 0.1667, 0.6667, 0.3936], ["Ga", 0.3333, 1.0, 0.3936], ["Ga", 0.1667, 0.1667, 0.3936], ["Ga", 0.3333, 0.5, 0.3936], ["Ga", 0.5, 0.8333, 0.3936], ["Ga", 0.5, 0.3333, 0.3936], ["Ga", 0.6667, 0.6667, 0.3936], ["Ga", 0.8333, 1.0, 0.3936], ["Ga", 0.6667, 0.1667, 0.3936], ["Ga", 0.8333, 0.5, 0.3936], ["Ga", 0.0, 0.8333, 0.3936], ["Ga", 1.0, 0.3333, 0.3936], ["N", 0.0, 0.5, 0.3812], ["N", 0.1667, 0.8333, 0.3812], ["N", 0.0, 0.0, 0.3812], ["N", 0.1667, 0.3333, 0.3812], ["N", 0.3333, 0.6667, 0.3812], ["N", 0.3333, 0.1667, 0.3812], ["N", 0.5, 0.5, 0.3812], ["N", 0.6667, 0.8333, 0.3812], ["N", 0.5, 0.0, 0.3812], ["N", 0.6667, 0.3333, 0.3812], ["N", 0.8333, 0.6667, 0.3812], ["N", 0.8333, 0.1667, 0.3812], ["Ga", 0.0, 0.5, 0.3432], ["Ga", 0.1667, 0.8333, 0.3432], ["Ga", 0.0, 0.0, 0.3432], ["Ga", 0.1667, 0.3333, 0.3432], ["Ga", 0.3333, 0.6667, 0.3432], ["Ga", 0.3333, 0.1667, 0.3432], ["Ga", 0.5, 0.5, 0.3432], ["Ga", 0.6667, 0.8333, 0.3432], ["Ga", 0.5, 0.0, 0.3432], ["Ga", 0.6667, 0.3333, 0.3432], ["Ga", 0.8333, 0.6667, 0.3432], ["Ga", 0.8333, 0.1667, 0.3432], ["N", 0.1667, 0.6667, 0.3307], ["N", 0.3333, 1.0, 0.3307], ["N", 0.1667, 0.1667, 0.3307], ["N", 0.3333, 0.5, 0.3307], ["N", 0.5, 0.8333, 0.3307], ["N", 0.5, 0.3333, 0.3307], ["N", 0.6667, 0.6667, 0.3307], ["N", 0.8333, 1.0, 0.3307], ["N", 0.6667, 0.1667, 0.3307], ["N", 0.8333, 0.5, 0.3307], ["N", 0.0, 0.8333, 0.3307], ["N", 1.0, 0.3333, 0.3307], ["H", 0.3333, 1.0, 0.3109], ["H", 0.1667, 0.1667, 0.3109], ["H", 0.3333, 0.5, 0.3109], ["H", 0.5, 0.8333, 0.3109], ["H", 0.6667, 0.6667, 0.3109], ["H", 0.6667, 0.1667, 0.3109], ["H", 0.8333, 0.5, 0.3109], ["H", 0.0, 0.8333, 0.3109], ["H", 1.0, 0.3333, 0.3109], ["Ga", 0.0053, 0.5021, 0.9976], ["Ga", 0.1914, 0.8327, 0.9996], ["Ga", 0.0065, 0.006, 0.0], ["Ga", 0.1777, 0.3375, 0.9976], ["Ga", 0.3373, 0.6864, 0.9994], ["Ga", 0.3321, 0.1604, 0.9976], ["Ga", 0.4987, 0.5, 0.0085], ["Ga", 0.6659, 0.8279, 0.0004], ["Ga", 0.4838, 0.9784, 0.9987], ["Ga", 0.6674, 0.3365, 0.9963], ["Ga", 0.8418, 0.6677, 0.9963], ["Ga", 0.8349, 0.1627, 0.0049], ["N", 0.1642, 0.6606, 0.0143], ["N", 0.3387, 0.0051, 0.014], ["N", 0.1729, 0.1711, 0.0124], ["N", 0.3356, 0.5116, 0.0122], ["N", 0.5095, 0.834, 0.0148], ["N", 0.4983, 0.3304, 0.0119], ["N", 0.6741, 0.6641, 0.0125], ["N", 0.8336, 0.9953, 0.0133], ["N", 0.6623, 0.1611, 0.0089], ["N", 0.8355, 0.4991, 0.0108], ["N", 0.0117, 0.8355, 0.0095], ["N", 0.0043, 0.3317, 0.0109], ["Ga", 0.1658, 0.666, 0.0509], ["Ga", 0.3333, 0.0005, 0.0507], ["Ga", 0.1682, 0.1675, 0.0498], ["Ga", 0.3307, 0.5021, 0.0506], ["Ga", 0.5008, 0.8335, 0.0512], ["Ga", 0.4993, 0.3294, 0.0504], ["Ga", 0.6706, 0.6689, 0.0508], ["Ga", 0.8333, 0.9983, 0.051], ["Ga", 0.6635, 0.1652, 0.0494], ["Ga", 0.8342, 0.5007, 0.0488], ["Ga", 0.0024, 0.8332, 0.0488], ["Ga", 0.0025, 0.3356, 0.0498], ["N", 0.0, 0.5, 0.0629], ["N", 0.1667, 0.8333, 0.0629], ["N", 0.0, 0.0, 0.0629], ["N", 0.1667, 0.3333, 0.0629], ["N", 0.3333, 0.6667, 0.0629], ["N", 0.3333, 0.1667, 0.0629], ["N", 0.5, 0.5, 0.0629], ["N", 0.6667, 0.8333, 0.0629], ["N", 0.5, 0.0, 0.0629], ["N", 0.6667, 0.3333, 0.0629], ["N", 0.8333, 0.6667, 0.0629], ["N", 0.8333, 0.1667, 0.0629], ["Ga", 0.0, 0.5, 0.1009], ["Ga", 0.1667, 0.8333, 0.1009], ["Ga", 0.0, 0.0, 0.1009], ["Ga", 0.1667, 0.3333, 0.1009], ["Ga", 0.3333, 0.6667, 0.1009], ["Ga", 0.3333, 0.1667, 0.1009], ["Ga", 0.5, 0.5, 0.1009], ["Ga", 0.6667, 0.8333, 0.1009], ["Ga", 0.5, 0.0, 0.1009], ["Ga", 0.6667, 0.3333, 0.1009], ["Ga", 0.8333, 0.6667, 0.1009], ["Ga", 0.8333, 0.1667, 0.1009], ["N", 0.1667, 0.6667, 0.1133], ["N", 0.3333, 1.0, 0.1133], ["N", 0.1667, 0.1667, 0.1133], ["N", 0.3333, 0.5, 0.1133], ["N", 0.5, 0.8333, 0.1133], ["N", 0.5, 0.3333, 0.1133], ["N", 0.6667, 0.6667, 0.1133], ["N", 0.8333, 1.0, 0.1133], ["N", 0.6667, 0.1667, 0.1133], ["N", 0.8333, 0.5, 0.1133], ["N", 0.0, 0.8333, 0.1133], ["N", 1.0, 0.3333, 0.1133], ["Ga", 0.1667, 0.6667, 0.1513], ["Ga", 0.3333, 1.0, 0.1513], ["Ga", 0.1667, 0.1667, 0.1513], ["Ga", 0.3333, 0.5, 0.1513], ["Ga", 0.5, 0.8333, 0.1513], ["Ga", 0.5, 0.3333, 0.1513], ["Ga", 0.6667, 0.6667, 0.1513], ["Ga", 0.8333, 1.0, 0.1513], ["Ga", 0.6667, 0.1667, 0.1513], ["Ga", 0.8333, 0.5, 0.1513], ["Ga", 0.0, 0.8333, 0.1513], ["Ga", 1.0, 0.3333, 0.1513], ["N", 0.0, 0.5, 0.1638], ["N", 0.1667, 0.8333, 0.1638], ["N", 0.0, 0.0, 0.1638], ["N", 0.1667, 0.3333, 0.1638], ["N", 0.3333, 0.6667, 0.1638], ["N", 0.3333, 0.1667, 0.1638], ["N", 0.5, 0.5, 0.1638], ["N", 0.6667, 0.8333, 0.1638], ["N", 0.5, 0.0, 0.1638], ["N", 0.6667, 0.3333, 0.1638], ["N", 0.8333, 0.6667, 0.1638], ["N", 0.8333, 0.1667, 0.1638], ["Ga", 0.0, 0.5, 0.2018], ["Ga", 0.1667, 0.8333, 0.2018], ["Ga", 0.0, 0.0, 0.2018], ["Ga", 0.1667, 0.3333, 0.2018], ["Ga", 0.3333, 0.6667, 0.2018], ["Ga", 0.3333, 0.1667, 0.2018], ["Ga", 0.5, 0.5, 0.2018], ["Ga", 0.6667, 0.8333, 0.2018], ["Ga", 0.5, 0.0, 0.2018], ["Ga", 0.6667, 0.3333, 0.2018], ["Ga", 0.8333, 0.6667, 0.2018], ["Ga", 0.8333, 0.1667, 0.2018], ["N", 0.1667, 0.6667, 0.2142], ["N", 0.3333, 1.0, 0.2142], ["N", 0.1667, 0.1667, 0.2142], ["N", 0.3333, 0.5, 0.2142], ["N", 0.5, 0.8333, 0.2142], ["N", 0.5, 0.3333, 0.2142], ["N", 0.6667, 0.6667, 0.2142], ["N", 0.8333, 1.0, 0.2142], ["N", 0.6667, 0.1667, 0.2142], ["N", 0.8333, 0.5, 0.2142], ["N", 0.0, 0.8333, 0.2142], ["N", 1.0, 0.3333, 0.2142], ["H", 0.3333, 1.0, 0.234], ["H", 0.1667, 0.1667, 0.234], ["H", 0.3333, 0.5, 0.234], ["H", 0.5, 0.8333, 0.234], ["H", 0.6667, 0.6667, 0.234], ["H", 0.6667, 0.1667, 0.234], ["H", 0.8333, 0.5, 0.234], ["H", 0.0, 0.8333, 0.234], ["H", 1.0, 0.3333, 0.234], ["Sr", 0.7502, 0.1407, 0.8331], ["Ho", 0.1745, 0.1743, 0.9394], ["Sr", 0.7795, 0.5141, 0.8077], ["O", 0.2367, 0.4641, 0.6814], ["Sr", 0.4482, 0.4707, 0.8852], ["O", 0.116, 0.6492, 0.9042], ["Sr", 0.4709, 0.4876, 0.6605], ["Ho", 0.1902, 0.6408, 0.6763], ["O", 0.9997, 0.9838, 0.5806], ["O", 0.5888, 0.3987, 0.624], ["O", 0.85, 0.4109, 0.8419], ["O", 0.3349, 0.1793, 0.6792], ["Ho", 0.4044, 0.0522, 0.7674], ["O", 0.4252, 0.9489, 0.916], ["Sr", 0.2113, 0.6774, 0.7749], ["N", 0.6384, 0.0751, 0.6422], ["O", 0.3151, 0.5453, 0.86], ["Ho", 0.1228, 0.844, 0.8212], ["Sr", 0.4229, 0.221, 0.8286], ["O", 0.0018, 0.5362, 0.5819], ["O", 0.5589, 0.1495, 0.8564], ["O", 0.8531, 0.1063, 0.6832], ["Ho", 0.2117, 0.4192, 0.7214], ["Sr", 0.8603, 0.5013, 0.9315], ["O", 0.6163, 0.8338, 0.711], ["O", 0.9935, 0.3264, 0.7357], ["Sr", 0.1808, 0.4929, 0.9311], ["Ho", 0.125, 0.8499, 0.6359], ["O", 0.3417, 0.009, 0.6292], ["O", 0.2265, 0.7247, 0.8306], ["O", 0.1138, 0.8051, 0.6759], ["Ho", 0.8511, 0.1437, 0.9], ["Sr", 0.444, 0.8328, 0.6143], ["O", 0.249, 0.3708, 0.6254], ["O", 0.4165, 0.8561, 0.6788], ["N", 0.4685, 0.8887, 0.7655], ["Sr", 0.3587, 0.9121, 0.8716], ["O", 0.6524, 0.3561, 0.962], ["O", 0.9046, 0.7702, 0.8183], ["O", 0.3259, 0.6215, 0.5831], ["O", 0.5949, 0.7404, 0.6423], ["Ho", 0.8551, 0.8789, 0.9414], ["O", 0.8297, 0.9733, 0.7602], ["O", 0.6541, 0.5397, 0.6921], ["O", 0.6587, 0.6613, 0.7666], ["O", 0.6491, 0.4707, 0.9074], ["O", 0.2289, 0.6418, 0.724], ["Ho", 0.3888, 0.6685, 0.8272], ["Ho", 0.4895, 0.1862, 0.6052], ["O", 0.0565, 0.0108, 0.6344], ["Ho", 0.8127, 0.4927, 0.6088], ["N", 0.8841, 0.0779, 0.862], ["Ho", 0.1523, 0.1677, 0.6026], ["Ho", 0.6319, 0.8461, 0.7789], ["Sr", 0.4689, 0.4969, 0.5986], ["O", 0.2241, 0.0054, 0.8489], ["O", 0.7654, 0.6249, 0.5816], ["Sr", 0.7643, 0.1382, 0.6001], ["Sr", 0.1282, 0.2059, 0.667], ["O", 0.1129, 0.1771, 0.7159], ["Ho", 0.8079, 0.2624, 0.6659], ["Ho", 0.1266, 0.4808, 0.6092], ["O", 0.3157, 0.1212, 0.9629], ["Ho", 0.6637, 0.6767, 0.7228], ["O", 0.8979, 0.6776, 0.6359], ["Ho", 0.6412, 0.91, 0.6692], ["Ho", 0.6918, 0.3636, 0.8711], ["O", 0.329, 0.2408, 0.9078], ["Ho", 0.4275, 0.8469, 0.7228], ["Sr", 0.7791, 0.8329, 0.8483], ["O", 0.3756, 0.022, 0.726], ["O", 0.0625, 0.2488, 0.9135], ["Sr", 0.9272, 0.4934, 0.7327], ["O", 0.692, 0.3087, 0.5811], ["N", 0.3529, 0.2366, 0.5818], ["O", 0.6085, 0.8452, 0.8216], ["O", 0.6445, 0.8011, 0.9656], ["O", 0.5005, 0.0195, 0.5818], ["O", 0.9537, 0.5047, 0.6842], ["Ho", 0.5161, 0.8329, 0.9352], ["O", 0.5792, 0.4439, 0.8471], ["O", 0.8924, 0.7578, 0.7176], ["Sr", 0.4976, 0.2949, 0.714], ["O", 0.035, 0.5243, 0.9633], ["O", 0.4399, 0.624, 0.9233], ["O", 0.4296, 0.4736, 0.7324], ["O", 0.2386, 0.3626, 0.9642], ["Sr", 0.8164, 0.8245, 0.6121], ["Sr", 0.078, 0.514, 0.865], ["N", 0.4971, 0.2834, 0.7807], ["O", 0.8325, 0.6859, 0.9606], ["Sr", 0.1879, 0.8402, 0.934], ["O", 0.9636, 0.6066, 0.7734], ["O", 0.8019, 0.3101, 0.9012], ["O", 0.9854, 0.0444, 0.9665], ["O", 0.1961, 0.6724, 0.634], ["O", 0.6349, 0.2271, 0.6891], ["O", 0.3539, 0.5605, 0.7914], ["Sr", 0.155, 0.9788, 0.7085], ["Ho", 0.9026, 0.1127, 0.726], ["O", 0.0806, 0.2941, 0.5801], ["Sr", 0.9349, 0.8139, 0.7681], ["Sr", 0.567, 0.5296, 0.9468], ["Ho", 0.4527, 0.0675, 0.6674], ["O", 0.1976, 0.9203, 0.783], ["O", 0.7269, 0.941, 0.9191], ["Sr", 0.5046, 0.1964, 0.9272], ["Sr", 0.1176, 0.1005, 0.879], ["Ho", 0.4654, 0.4671, 0.773], ["N", 0.345, 0.8279, 0.9736], ["Ho", 0.877, 0.6456, 0.6787], ["O", 0.9079, 0.3615, 0.6266], ["O", 0.6698, 0.8748, 0.583], ["O", 0.0488, 0.955, 0.9195]]}, "definitions": "The barrier for holes is the channel's valence edge less the insulator's, and that for electrons is the insulator's conduction edge less the channel's. By our own rule, the glass's valence edge passes over one filled level for every 20 anions, which in oxides usually puts it 0.2 to 0.7 eV under the highest, and with nitrogen can put it further. Its conduction edge passes over up to as many empty levels that are spread over fewer than ten atoms.", "run_times": ["r²SCAN and HSE06 on the channel's crystal in our DFT code (4 atoms): 11 s on 16 vCPUs (Intel Xeon).", "melt, quench and vibrations of the glass with PET-MAD, 6 runs (101 atoms): 872 to 2,084 s each on 4 vCPUs (AMD EPYC, Intel Xeon).", "r²SCAN relaxation of the glass in our DFT code, 6 runs (101 atoms): 338 to 835 s each on 16 vCPUs (AMD EPYC, Intel Xeon).", "levels of the glass in our DFT code, once with HSE06 and twice with dielectric-dependent PBE0, 6 runs (101 atoms): 311 to 2,455 s each on 16 vCPUs (AMD EPYC, Intel Xeon).", "melt and quench of the insulator on the channel with PET-MAD, 10 runs (282 atoms): 1,030 to 6,044 s each on 16 vCPUs (AMD EPYC, Intel Xeon).", "r²SCAN relaxation of the stack in our DFT code, 10 runs (372 atoms): 423 to 3,792 s each on 16 vCPUs (AMD EPYC, Intel Xeon)."]}